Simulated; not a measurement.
{"formula": "TlLa5Te4", "space_group": "I4/m", "property": "relaxed structure and formation energy", "method": {"name": "r²SCAN+rVV10", "program": "our DFT code"}, "notes": ["A learned potential took the relaxation's first steps, and DFT finished it. No distortion of lower symmetry was looked for, except any that an order of spins or orbitals brings, so the crystal may be unstable against one.", "The values with spin–orbit coupling rest on a further run, with no atom moved. All the others leave it out. In our tests on six compounds, our DFT code and VASP differed by 0.01 eV per atom on average in the coupling's effect on the formation energy.", "The hull is built from a list of measured and predicted phases of these elements, in the same method. Most of those were relaxed by a learned potential and then loosely by DFT, which in a few left the potential's cell as it was.", "Without spin–orbit coupling, which lowers free atoms of Tl, Pb, Bi and Po, the cohesive energy is too high.", "The states at the Fermi level are averaged over about 0.1 eV.", "A label such as La1 counts that element's sites, in the structure's order.", "Our list of phases has no other structure of this formula, so none was compared."], "values": {"formation_energy_eV_per_atom": -1.61, "energy_above_hull_meV_per_atom": 0, "cohesive_energy_eV_per_atom": 4.96, "band_gap_eV": 0.0, "states_at_fermi_level_per_eV_per_atom": 0.46, "unenhanced_sommerfeld_coefficient_mJ_per_K2_per_mol_of_atoms": 1.09, "density_g_per_cm3": 6.86, "volume_Å3_per_atom": 34.12, "magnetic_order": "none", "formation_energy_with_spin_orbit_eV_per_atom": -1.623, "band_gap_with_spin_orbit_eV": 0.0, "states_at_fermi_level_with_spin_orbit_per_eV_per_atom": 0.48, "dimensions_of_bonding": 3, "is_polar": false, "nearest_neighbours_Å": {"Tl–La": 3.2, "La–Te": 3.24}, "neighbours": {"Tl": "6 La (4 at 3.20 and 2 at 3.24 Å) [octahedron]", "La1": "2 Tl at 3.24 Å and 4 Te at 3.26 Å", "La2": "1 Tl at 3.20 Å and 5 Te (3 at 3.24, 1 at 3.26 and 1 at 3.27 Å)", "Te": "6 La (3 at 3.24, 2 at 3.26 and 1 at 3.27 Å)"}, "lowest_mixture_of_other_formulas": [{"formula": "TlLa4Te3", "space_group": "I4/mmm", "share_of_atoms": 0.8, "formation_energy_eV_per_atom": -1.553, "structure_is_from": "Alexandria"}, {"formula": "LaTe", "space_group": "Fm-3m", "share_of_atoms": 0.2, "formation_energy_eV_per_atom": -1.842, "structure_is_from": "the Materials Project"}], "energy_above_that_mixture_meV_per_atom": 0}, "structure": {"cell": {"a": 10.266, "c": 6.476}, "sites": [["Tl", "2a", 0, 0, 0], ["La", "2b", 0, 0, 0.5], ["La", "8h", 0.099, 0.2953, 0], ["Te", "8h", 0.1985, 0.5983, 0]], "relaxed_in": "r²SCAN+rVV10", "before_relaxation": {"source": "a calculated one from the Alexandria database", "space_group": "I4/m", "cell": {"a": 10.296, "c": 6.493}, "sites": [["Tl", "2a", 0, 0, 0], ["La", "2b", 0, 0, 0.5], ["La", "8h", 0.0995, 0.2982, 0], ["Te", "8h", 0.1993, 0.599, 0]]}}, "notes_on_the_results": {"notes": ["Through its 4 Te, La1 shares edges with 4 La, and corners with 12 La (La–Te–La 89 to 178°). Through its 5 Te, La2 shares edges with 8 La, and corners with 9 La (La–Te–La 88 to 180°). That count leaves out Tl.", "The formation energy is relative to hcp Tl, double hcp La and trigonal Te.", "The relaxed crystal is itself among the listed phases, one from Alexandria.", "No lower state came from starting with parallel spins."], "on_the_method": {"known_error": "On compounds with a large volume per atom in our tests, it missed measured formation enthalpies by 0.06 eV per atom and volumes by 1.7% on average. Its competing phases and elements may have used any of our builds. Put on one zero, their energies agreed within 0.13 meV per atom in nine of ten, but about one magnetic run in fifty ended in another state."}}, "run_times": {"relaxation_and_ground_state": ["The learned potential PET-MAD, first guess at the structure, which DFT may not use (10 atoms): 12 s on 4 vCPUs (Intel Xeon).", "Our DFT code, r²SCAN+rVV10 single point, 2 runs (10 atoms): 19 s (96 k-points, light settings) and 29 s (32 k-points, spin-polarised) on 4 vCPUs (Intel Xeon).", "Our DFT code, r²SCAN+rVV10 single point, 3 runs (10 atoms): from 4 s to 8 s (both of those: 96 k-points, spin-polarised, light settings) on 16 vCPUs, summing to 19 s.", "Our DFT code, r²SCAN+rVV10 relaxation (10 atoms, 108 k-points, 5 steps): 11 s on 16 vCPUs (Intel Xeon).", "Our DFT code, r²SCAN+rVV10 single point with band energies (10 atoms, 160 k-points, bands at 107 k-points): 20 s on 16 vCPUs (Intel Xeon).", "Our DFT code, r²SCAN+rVV10 single point with density of states (10 atoms, 81 k-points, 648-point k-mesh for the density of states): 16 s on 16 vCPUs (Intel Xeon).", "Our DFT code, r²SCAN+rVV10+SOC single point with density of states (10 atoms, 81 k-points, 648-point k-mesh for the density of states): 57 s on 16 vCPUs (Intel Xeon).", "Together these used 37 vCPU-minutes."]}}